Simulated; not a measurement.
{"material": "amorphous Hf₆₃Si₂₇Ta₁₀ oxide", "nominal_atomic_percent": {"Hf": 20.66, "O": 67.21, "Si": 8.85, "Ta": 3.28}, "how_its_cells_were_made": "The learned potential PET-MAD-S 1.6 cooled 6 melts of about 100 atoms (starting temperature 4200 to 4400 K) at 93 to 97 K/ps, with its pressure corrected to DFT's, to 45% of their starting temperature, and then to 300 K in a few ps. VASP, in r²SCAN+rVV10 without spin, then relaxed each glass's atoms and volume at 0 K. Springs kept the hot anions from pairing. So fast a quench leaves more disorder than a real glass has, and the composition may really crystallise or unmix.", "cells": 6, "density": {"method": "The volume that VASP's r²SCAN+rVV10 gave after the learned potential's quench.", "known_error": "It was 4% from the measured density (root mean square) in 45 oxide glasses and dense films.", "g_per_cm3": 7.16}, "thermal_conductivity": {"method": "Calculated by the harmonic theory of Allen and Feldman, in r²SCAN+rVV10 without spin, by our plane-wave PAW DFT code. That relaxed each cell's atoms again at its volume, to 0.003 eV/Å, and found its force constants by perturbation theory, at 500 eV and Γ. They were interpolated to 4×4×4 wavevectors, with the long-ranged forces of the Born charges. A mode's diffusivity sums its couplings to the others by the heat flux, and we gave that sum's delta function a Gaussian's standard deviation of 1.2 to 1.3 meV, which is four spacings of the lower half of the modes. The modes have Bose–Einstein statistics, and the structure is frozen at every temperature. Anharmonicity, the long free paths of sound waves, any electrons' heat and a film's interfaces are left out.", "known_error": "It usually reads low, and it failed its check on films. For about 55 bulk oxide glasses at room temperature, it gave a median 0.8 of the measured value, and 0.65 to 1.1 for eight in ten. About a quarter of those were measured as diffusivities, which we multiplied by our own heat capacities. For 19 oxide and nitride films the median was 0.8 too, but that range was 0.5 to 1.6, and it predicted the changes between one laboratory's films no better than assuming none. In–Zn and In–Ga–Zn oxides read 0.45 to 0.75, and no oxide of Hf or Zr could be checked. Other temperatures are nearly unchecked, and the cold values can be much lower still, as Si₃N₄'s was at 100 K.", "numerical_tests": "In tests on three to fourteen oxide cells each, other k-points, a higher cutoff or HSE06 moved the value at 300 K by under 2%. Twice the atoms moved Al₂O₃'s by 2%, and SiO₂'s by −1 ± 8%. VASP's force constants, with our own sum, agreed within 3% in two cells.", "cautions": ["Some of these results are doubtful; see the notes after them."], "at_300_k_w_per_m_k": 0.655, "its_standard_error_over_the_cells": 0.01, "by_cell_at_300_k_w_per_m_k": {"1": 0.606, "2": 0.656, "3": 0.659, "4": 0.707, "5": 0.639, "6": 0.662}, "thermal_diffusivity_at_300_k_mm2_per_s": 0.29, "by_temperature_w_per_m_k": {"100 K": 0.33, "150 K": 0.449, "200 K": 0.538, "250 K": 0.605, "300 K": 0.655, "400 K": 0.72, "500 K": 0.759, "600 K": 0.783}, "notes_on_the_results": {"cautions": ["In cell 2, some interpolated modes away from Γ are imaginary, and are left out."]}}, "minimum_thermal_conductivity": {"method": "Cahill and Pohl's formula, for comparison, with the speeds of sound from Voigt's averages of VASP's r²SCAN+rVV10 elastic constants. For those a learned potential proposed how the ions follow a strain.", "known_error": "For about 75 oxides and nitrides, the value at 300 K was a median 1.0 times the measured one, and 0.7 to 1.6 for eight in ten. Such cells' Young's moduli average about a fifth under the measured ones, so the speeds are probably a tenth low.", "longitudinal_and_transverse_speeds_km_per_s": [4.52, 2.51], "at_300_k_w_per_m_k": 0.88, "at_high_temperature_w_per_m_k": 0.96}, "thermodynamics": {"method": "Our harmonic sums over the same r²SCAN+rVV10 modes of our DFT code, at constant volume.", "known_error": "They weren't checked against measurements. They leave out anharmonicity, expansion, the glass transition and the configurational entropy.", "heat_capacity_j_per_g_k": {"100 K": 0.131, "150 K": 0.194, "200 K": 0.245, "250 K": 0.285, "300 K": 0.316, "400 K": 0.358, "500 K": 0.383, "600 K": 0.399}, "vibrational_entropy_at_300_k_j_per_k_and_mole_of_atoms": 18.7, "zero_point_energy_mev_per_atom": 77.8}, "vibrations": {"method": "Our sums over the same harmonic r²SCAN+rVV10 modes and Allen–Feldman diffusivities of our DFT code, with the cells pooled. A participation ratio is 1 where all atoms share a mode's energy equally.", "known_error": "They weren't checked against measurements. In four cells of various glasses, VASP's wavenumbers agreed within about 5 cm⁻¹ (root mean square). So small a cell describes the lowest band poorly, and overstates a localised mode's participation ratio.", "columns": ["per cent of the modes", "their mean diffusivity in mm²/s", "per cent of the conductivity at 300 K", "their mean participation ratio at Γ", "per cent of the infrared intensity at Γ, by the Born charges of every cell"], "by_wavenumber_per_cm": {"0 to 100": [9.4, 0.492, 22.2, 0.21, 0.6], "100 to 200": [17.2, 0.323, 26.0, 0.3, 3.8], "200 to 300": [14.5, 0.251, 15.7, 0.36, 9.6], "300 to 400": [12.6, 0.239, 11.7, 0.33, 15.1], "400 to 500": [12.2, 0.236, 9.6, 0.31, 15.1], "500 to 600": [10.4, 0.222, 6.5, 0.27, 15.0], "600 to 700": [6.7, 0.27, 4.2, 0.21, 9.7], "700 to 800": [4.9, 0.226, 2.0, 0.18, 7.4], "800 to 900": [4.5, 0.156, 1.0, 0.12, 7.2], "900 to 1000": [4.0, 0.123, 0.5, 0.09, 7.1], "1000 to 1100": [2.5, 0.157, 0.3, 0.06, 7.0], "1100 to 1200": [0.9, 0.092, 0.1, 0.03, 2.3], "1200 to 1300": [0.1, 0.007, 0.0, 0.03, 0.1]}}, "dielectric_response": {"method": "Perturbation theory in r²SCAN+rVV10 by our DFT code, on a shifted 2×2×2 mesh, with the ions' part from the harmonic modes at Γ. One soft mode can dominate that part in a cell, so these are medians over every cell.", "known_error": "These weren't themselves checked against measurements. In 356 oxide cells both constants were a median 2% above those of a method in VASP, whose static constant erred by about 25% against measured oxides. That one was 1.6 to 1.8 times too high for five of nine films with much La or Zr, and only 0.4 to 0.6 of the four highest measured constants, those of Nb₂O₅, SrTa₂O₆, LaLuO₃ and a bismuth borate.", "electronic_dielectric_constant": 3.66, "static_dielectric_constant": 13.0, "mean_born_charges_e": {"Hf": 4.8, "O": -2.2, "Si": 3.55, "Ta": 5.32}}, "run_times": ["r²SCAN+rVV10 relaxation, perturbation theory with a field and Allen–Feldman sums in our DFT code, 6 runs (97 to 104 atoms): 714 to 1,145 s each on 16 vCPUs (AMD EPYC, Intel Xeon)."]}